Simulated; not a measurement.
{"formula": "Nb2NiZn3", "space_group": "P6_3/mmc", "property": "magnetic moments under pressure", "method": {"name": "r²SCAN, from cells of slightly less and more volume with the shape and atoms relaxed, at 0 K", "program": "dft", "known_error": "In our tests of r²SCAN on three strongly magnetic metals, the net moment's fall with pressure was within 12% of the measured one in two of them, but three times too small in YFe₂, and in 29 crystals whose d ln m/d ln V was 1 or more, another meta-GGA found no magnetic order in half, and typically differed by a factor of two in the rest."}, "caution": "The crystal's structure or ground state is in some doubt; see the notes after the results.", "values": {"log_moment_slope_with_log_volume": 2.74, "hydrostatic_bulk_modulus_GPa": 168}, "structure": {"cell": {"a": 4.973, "c": 7.957}, "sites": [["Nb", "4f", "1/3", "2/3", 0.0637], ["Ni", "2a", 0, 0, 0], ["Zn", "6h", 0.8317, 0.6634, 0.25]], "relaxed_in": "r²SCAN", "starting_structure": "a calculated one from the Alexandria database"}, "ground_state": {"method": "r²SCAN", "program": "dft", "energy_above_hull_meV_per_atom": 35, "magnetic_order": "ferromagnetic"}, "notes_on_the_results": {"notes": ["With 2% less and more volume (steps of 0.02 in ln V), and the shape and atoms relaxed, in the same magnetic order, the pressure changes by +3.51 and −3.21 GPa, which is a bulk modulus of 168 GPa. Each 1% of volume changes a by 0.34% and c by 0.32%.", "The integral of the spin density's size, which is 0.22 μB per atom, changes by −5.30% when squeezed and by +5.68% when stretched, so d ln m/d ln V is 2.74. The net moment changes by −0.051 and +0.056 μB per formula unit.", "The remaining notes are on the crystal's structure and ground state.", "DFT often gives a metal weak moments that the real one lacks, so this one's may not be real."]}, "run_times": {"this_property": ["r²SCAN relaxation in a fixed cell, 5 runs (12 atoms, 700 k-points, spin-polarised): from 12 s (1 step) to 28 s (2 steps) on 16 vCPUs, summing to 1.7 min."]}}